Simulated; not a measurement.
{"formula": "Ca2Sb2O7", "space_group": "Imma", "property": "dielectric response", "method": {"name": "r²SCAN perturbation theory, at 0 K", "program": "dft", "known_error": "In our tests against measurements, in r²SCAN, electronic permittivities of main-group and closed-shell compounds were typically 4% too high (65 crystals), and static ones under 20 were 4% off (85, mostly measured at room temperature)."}, "notes": ["The indices and the reflectance, at normal incidence, hold well below the gap and above the vibrations, and the polarisability is by Clausius and Mossotti's relation. A single permittivity is a mean over directions, and the single index and the reflectance follow from the mean electronic permittivity. The principal indices are listed lowest first, and the birefringence is their spread.", "Tensors have x along a and y in the plane of a and b, and a Born tensor is that of the atom at its site's listed position, with a row for each direction of the field. An element's sites are numbered in the structure's order.", "The listed frequencies are harmonic, at Γ and transverse, with each degenerate set given once. Stability away from Γ wasn't calculated.", "The values leave out spin–orbit coupling.", "The remaining notes are on the crystal's structure and ground state.", "The gap in r²SCAN is typically 20 to 30% too narrow, by our tests."], "caution": "The crystal's structure or ground state is in some doubt; see the notes after the results.", "values": {"static_permittivity": 16.6, "electronic_permittivity": 3.65, "ionic_permittivity": 12.9, "refractive_index": 1.91, "principal_refractive_indices": [1.9, 1.911, 1.918], "birefringence": 0.018, "reflectance_below_the_gap": 0.098, "electronic_polarisability_Å3_per_formula_unit": 15.7, "static_permittivity_tensor": [[12.1, 0, 0], [0, 20.5, 0], [0, 0, 17.1]], "electronic_permittivity_tensor": [[3.68, 0, 0], [0, 3.65, 0], [0, 0, 3.61]], "born_charges_e": [{"site": "Ca1", "mean": 2.51, "tensor": [[2.59, 0, 0], [0, 2.17, -0.09], [0, 0.06, 2.77]]}, {"site": "Ca2", "mean": 2.5, "tensor": [[2.43, 0, -0.31], [0, 2.61, 0], [-0.49, 0, 2.46]]}, {"site": "Sb1", "mean": 4.77, "tensor": [[4.87, 0, 0], [0, 5.02, 0.1], [0, 0.56, 4.42]]}, {"site": "Sb2", "mean": 4.91, "tensor": [[5.14, 0, 0.43], [0, 4.94, 0], [0.16, 0, 4.64]]}, {"site": "O1", "mean": -2.14, "tensor": [[-3.2, 0, 0], [0, -1.64, 0], [0, 0, -1.59]]}, {"site": "O2", "mean": -2.07, "tensor": [[-1.75, 0, 0], [0, -2.0, 0.2], [0, 0.18, -2.47]]}, {"site": "O3", "mean": -2.1, "tensor": [[-2.08, -0.47, -0.27], [-0.52, -2.28, -0.58], [-0.28, -0.6, -1.94]]}], "infrared_active_frequencies_cm-1": [81, 89, 89, 130, 140, 144, 156, 163, 166, 190, 196, 213, 213, 231, 247, 262, 279, 289, 309, 352, 356, 381, 401, 416, 431, 451, 455, 483, 603, 624, 691, 718, 718, 804], "permittivity_that_each_adds": [1.61, 0.0, 2.56, 0.01, 0.39, 0.08, 0.79, 1.0, 0.08, 0.01, 0.29, 0.19, 0.0, 0.63, 1.48, 0.02, 0.04, 1.32, 0.14, 0.01, 0.19, 0.31, 0.16, 0.04, 0.01, 0.48, 0.01, 0.34, 0.0, 0.22, 0.26, 0.18, 0.07, 0.0], "other_optical_frequencies_cm-1": [133, 142, 148, 179, 186, 198, 237, 278, 295, 307, 322, 328, 345, 361, 366, 389, 451, 453, 461, 472, 473, 584, 620, 624, 625, 746, 781, 819, 841], "highest_polar_longitudinal_frequency_cm-1": 809}, "structure": {"cell": {"a": 7.314, "b": 10.228, "c": 7.479}, "sites": [["Ca", "4a", 0, 0, 0], ["Ca", "4c", 0.25, 0.25, 0.25], ["Sb", "4b", 0, 0, 0.5], ["Sb", "4d", 0.25, 0.25, 0.75], ["O", "4e", 0, 0.25, 0.8472], ["O", "8h", 0, 0.0938, 0.2713], ["O", "16j", 0.2086, 0.1182, 0.5634]], "relaxed_in": "r²SCAN", "starting_structure": "a calculated one from the Materials Project"}, "ground_state": {"method": "r²SCAN", "program": "dft", "energy_above_hull_meV_per_atom": 0, "magnetic_order": "none"}, "notes_on_the_results": {"notes": ["Of the 12.9 that the ions add to the mean permittivity, 2.56 comes from the vibration at 89 cm⁻¹ (kinetic energy 68% Ca, 21% O and 11% Sb), 1.61 from that at 81 cm⁻¹ (90% Ca) and 1.48 from that at 247 cm⁻¹ (43% O, 40% Ca and 17% Sb). The polar vibrations' mean frequency, weighted by what each adds and taken over inverse squares, is 132 cm⁻¹.", "The lowest optical vibration's kinetic energy is 90% Ca, and the highest one's 100% O.", "The structure's symmetry forbids piezoelectricity.", "The remaining notes are on the crystal's structure and ground state.", "Only estimates put some other structures of this formula higher, so one may still be lower. They rest partly on a stored DFT result in the DFT code's r²SCAN+rVV10, shifted by a fit to the scale of the DFT code's r²SCAN, and partly on structures that a learned potential relaxed, and DFT didn't."]}, "run_times": {"this_property": ["r²SCAN DFPT Γ-point phonons, permittivity and Born charges with their ground state (22 atoms, 45 k-points, 45-point k-mesh for the density and further k-points of its own for the field's response): 55 s on 16 vCPUs (AMD EPYC)."]}}